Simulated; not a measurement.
{"formula": "MgZr4O9", "space_group": "C2/m", "property": "elastic stiffness", "method": {"name": "r²SCAN, from the stresses under strains of about 1% with the atoms relaxed, at 0 K", "program": "dft", "known_error": "In our tests of r²SCAN on semiconductors and insulators without moments, the bulk modulus was typically 6% from the measured one (167 crystals), and the shear modulus 4%, mostly too high (57)."}, "notes": ["The constants are the independent ones, in Voigt's notation, with x along a and y in the plane of a and b.", "The first three moduli are a polycrystal's, as Hill's means of Reuss's and Voigt's bounds, and they give the sound speeds and the Debye temperature. The hydrostatic bulk modulus is a single crystal's, in the limit of zero pressure. The minimum conductivity is Cahill's estimate of what vibrations alone would carry in the same solid fully disordered, at high temperature, and isn't the crystal's.", "An elastically stable crystal can still have unstable vibrations.", "The remaining notes are on the crystal's structure and ground state.", "The gap in r²SCAN is typically 20 to 30% too narrow, by our tests."], "values": {"bulk_modulus_GPa": 171, "shear_modulus_GPa": 75.2, "young_modulus_GPa": 197, "poisson_ratio": 0.31, "elastically_stable": true, "elastic_constants_GPa": {"C11": 229, "C12": 118, "C13": 158, "C22": 293, "C23": 92.0, "C33": 289, "C44": 83.0, "C55": 96.8, "C66": 71.3, "C15": -21.1, "C25": -29.0, "C35": 15.2, "C46": -7.9}, "density_g_per_cm3": 5.36, "hydrostatic_bulk_modulus_GPa": 169, "bulk_modulus_bounds_GPa": [169, 172], "shear_modulus_bounds_GPa": [70.6, 79.8], "universal_anisotropy_index": 0.67, "bulk_over_shear_modulus": 2.27, "young_moduli_along_x_y_z_GPa": [121, 227, 170], "linear_compressibilities_along_x_y_z_per_TPa": [2.37, 2.1, 1.44], "longitudinal_sound_speed_km_per_s": 7.11, "transverse_sound_speed_km_per_s": 3.74, "mean_sound_speed_km_per_s": 4.19, "debye_temperature_K": 548, "minimum_lattice_thermal_conductivity_W_per_m_K": 1.6}, "structure": {"cell": {"a": 32.286, "b": 3.423, "c": 5.978, "beta": 91.38}, "sites": [["Mg", "2a", 0, 0, 0], ["Mg", "2d", 0, 0.5, 0.5], ["Zr", "4i", 0.0793, 0, 0.679], ["Zr", "4i", 0.1874, 0, 0.3978], ["Zr", "4i", 0.2937, 0, 0.1156], ["Zr", "4i", 0.4003, 0, 0.8212], ["O", "4i", 0.0169, 0, 0.7016], ["O", "4i", 0.0653, 0, 0.0602], ["O", "4i", 0.1226, 0, 0.3966], ["O", "4i", 0.179, 0, 0.7609], ["O", "4i", 0.2289, 0, 0.1201], ["O", "4i", 0.2857, 0, 0.4776], ["O", "4i", 0.3349, 0, 0.8364], ["O", "4i", 0.3946, 0, 0.1773], ["O", "4i", 0.4391, 0, 0.5491]], "relaxed_in": "r²SCAN", "starting_structure": "a calculated one from the Alexandria database"}, "ground_state": {"method": "r²SCAN", "program": "dft", "energy_above_hull_meV_per_atom": 64, "magnetic_order": "none"}, "run_times": {"this_property": ["r²SCAN relaxation in a fixed cell for the elastic constants, 9 runs (28 atoms, 75 k-points): from 22 s (6 steps) to 39 s (5 steps) on 16 vCPUs (AMD EPYC), summing to 4.2 min."]}}